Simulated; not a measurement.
{"material": "amorphous SiO₂/largely crystalline HfO₂ with an oxide layer of 75% Ca and 25% Mg", "family": "dipole layers between amorphous silica and largely crystalline hafnia", "design": {"dopant": "Ca", "codopant": "Mg", "share": 25}, "added_cations_1e14_per_cm2": {"Ca": 5.44, "Mg": 1.81}, "method": "Learned potentials made this structure. NEP89 quenched the two films, and PET-MAD relaxed them, and then, with every mass set to 25 u, melted the middle of the stack at 5000 K, held it at 3200 K for 4.5 ps, cooled it to 1400 K in 9 ps and then to 100 K, and relaxed it. r²SCAN at 500 eV (PAW, Γ point, dipole correction) then relaxed it for up to 12 steps, towards 0.12 eV/Å. Atoms tagged 0 stayed where the potentials put them, and those tagged 2 moved as one body. The undoped stacks' and crystalline oxides' values were calculated beforehand in the DFT code, with the same PAW files. A threshold shift is the vacuum step of a blank, which is the same stack with a layer of HfO₂, less this stack's.", "check_against_measurements": "This method missed its check: for six elements, differences between mean shifts were 0.32 V off, where 0.25 was allowed and predicting no change gives 0.44. That supports a large change's direction, and not its size. The other quantities are unchecked. No measured shift was compared for Ca.", "limits": "There is no silicon channel, gate metal or fixed charge, and the layer was put at the interface by hand. The potentials have no explicit long-range electrostatics. PET-MAD's energies favour large dipoles more than r²SCAN's do, so it probably exaggerates differences between layers. The slab's free faces can set its gap. The melt's height is fixed by an assumed volume for each oxide, which the added thickness mostly repeats.", "note": "This is one small glass. Its step scatters from glass to glass by 0.6 to 1.2 V, depending on the layer, so only the mean of many is a prediction. A state's shares are as the DFT code divides it among the atoms, and another division would give other shares.", "zero_of_the_shifts": "The blank only adds HfO₂ to HfO₂, which should shift nothing, yet its vacuum step lies 0.26 ± 0.05 V from that of the stack with no layer, for an unknown cause. So the zero of these shifts is unsure by about that much, and those from the blank were mostly more negative than the measured ones.", "threshold_shift_of_all_cells_V": {"mean": -0.756, "standard_error": 0.079, "cells": 127, "mean_from_the_stack_with_no_layer": -0.495}, "r2SCAN": {"vacuum_step_hafnia_less_silica_eV": -1.322, "slab_gap_eV": 3.885, "highest_filled_state_shares": {"Si": 0.04, "O": 0.94, "Hf": 0.0, "Ca": 0.02, "Mg": 0.0}, "lowest_empty_state_shares": {"Si": 0.0, "O": 0.4, "Hf": 0.6, "Ca": 0.0, "Mg": 0.0}, "threshold_shift_V": 0.074, "largest_force_left_eV_per_angstrom": 0.099, "dopants": {"Ca": {"effective_coordination_number": 4.78, "oxygen_bond_angstrom": 2.333, "share_of_its_oxygens_on_Si": 0.77, "share_of_its_oxygens_on_Hf": 0.38}, "Mg": {"effective_coordination_number": 4.07, "oxygen_bond_angstrom": 2.009, "share_of_its_oxygens_on_Si": 0.88, "share_of_its_oxygens_on_Hf": 0.25}}, "Si_O_Si_bridges": 40, "oxygens_on_one_Si": 16, "O_O_bonds": 0}, "structure_from_the_learned_potentials": {"cell_angstrom": [10.5, 10.5, 28.0], "elements": "Si O O O O O O Si O Si O O Si O Si Si O O O O O O O Si O Si Si Si O Si O O Si O Si O O O Si Si O O O O O O Si Si O O O O O O Si Si O O O O O Si Si O O O O Si O Si O Si Hf O O Hf O O Hf Hf Hf O O Hf O O Hf O O O O O O Hf Hf O O Hf O O O O O O O O Hf O O Hf O O Hf Hf O O Hf O O O O O O Hf O Hf O O O Hf O O O Hf Hf Hf Hf O O O O O Hf Hf O O Ca O Mg Ca O Mg Ca O Ca Ca O O Ca O", "tags": "1110101010101110100110010101011000111110100101100001110011010011010000012111122211122211212122121112111211122212212212112221211112122121212122221111111111111111", "positions_angstrom": [[6.317, 2.822, 12.932], [1.797, 1.842, 12.151], [0.499, 7.608, 11.512], [4.388, 4.452, 5.932], [1.964, 5.346, 10.932], [7.135, 4.186, 5.865], [9.795, 2.41, 11.25], [8.097, 5.47, 6.241], [8.832, 7.496, 15.561], [2.338, 1.19, 5.677], [6.138, 1.739, 9.611], [5.652, 2.505, 7.31], [5.558, 7.301, 9.505], [5.786, 8.448, 10.603], [8.868, 3.735, 11.225], [0.326, 8.301, 8.302], [2.701, 9.152, 11.642], [5.387, 7.601, 7.91], [7.51, 8.94, 6.843], [9.896, 1.679, 14.164], [0.936, 5.766, 13.398], [2.685, 3.723, 7.644], [7.8, 0.941, 7.434], [0.708, 1.581, 10.99], [9.202, 10.196, 5.288], [8.43, 1.954, 14.766], [0.176, 9.542, 5.619], [0.696, 5.967, 11.799], [9.549, 5.746, 5.54], [4.812, 2.47, 10.326], [6.969, 6.414, 9.793], [5.148, 8.707, 5.648], [6.307, 1.23, 8.081], [0.181, 9.492, 7.233], [4.738, 8.416, 15.005], [4.424, 4.051, 10.617], [9.524, 8.246, 9.229], [4.18, 6.538, 9.957], [7.384, 5.085, 8.944], [5.132, 10.328, 5.904], [6.937, 2.182, 17.462], [1.743, 5.409, 5.704], [5.978, 4.854, 8.146], [9.797, 5.109, 11.473], [0.517, 6.892, 7.511], [3.585, 1.954, 9.389], [3.615, 5.426, 11.015], [0.481, 6.482, 5.937], [0.49, 7.967, 5.152], [2.345, 2.781, 5.219], [3.814, 0.568, 5.359], [8.368, 3.482, 15.451], [1.607, 8.609, 9.285], [0.46, 10.406, 10.955], [2.765, 4.144, 6.074], [6.256, 7.944, 6.579], [8.049, 3.939, 9.836], [3.896, 6.11, 12.469], [8.501, 5.274, 7.816], [5.234, 1.989, 11.872], [6.557, 0.323, 5.242], [7.849, 10.387, 6.172], [7.714, 7.528, 14.315], [4.637, 9.12, 13.589], [1.267, 0.123, 5.047], [1.087, 2.198, 9.489], [5.297, 0.058, 7.53], [2.272, 2.344, 8.39], [1.971, 1.234, 7.26], [5.749, 4.013, 6.756], [7.004, 6.656, 5.961], [1.324, 8.971, 10.844], [9.942, 2.194, 22.518], [7.011, 0.438, 19.356], [9.471, 2.475, 17.936], [0.616, 5.85, 18.802], [9.891, 0.376, 19.171], [3.544, 3.943, 22.944], [2.102, 7.442, 21.423], [4.692, 5.691, 22.511], [3.034, 3.954, 17.248], [6.232, 7.715, 15.055], [4.582, 7.518, 18.748], [9.94, 5.693, 22.526], [5.942, 5.692, 20.926], [5.984, 0.441, 22.892], [0.676, 2.004, 18.846], [9.877, 7.499, 18.985], [8.792, 7.444, 22.953], [4.548, 0.276, 18.591], [8.796, 0.45, 22.952], [1.912, 0.408, 19.25], [8.793, 3.942, 22.948], [4.691, 9.189, 22.516], [0.595, 9.229, 18.771], [0.692, 9.187, 20.941], [7.14, 4.078, 19.28], [8.135, 3.882, 17.496], [7.044, 5.709, 17.183], [0.735, 3.945, 22.891], [8.243, 8.661, 13.319], [4.376, 5.552, 17.123], [1.993, 9.165, 17.235], [3.22, 9.19, 21.129], [1.907, 7.463, 19.244], [9.595, 5.374, 17.526], [3.158, 7.431, 17.311], [8.471, 2.194, 21.129], [0.736, 0.443, 22.891], [7.357, 7.444, 21.419], [2.64, 4.145, 15.321], [3.544, 7.441, 22.943], [9.943, 9.193, 22.528], [5.678, 5.646, 18.774], [8.47, 9.196, 21.142], [3.216, 5.692, 21.127], [8.37, 0.488, 17.805], [0.698, 2.192, 20.935], [4.516, 3.933, 19.025], [7.207, 9.195, 17.478], [0.69, 5.696, 20.939], [3.223, 2.19, 21.134], [5.985, 3.948, 22.891], [5.482, 2.131, 18.784], [3.544, 0.44, 22.947], [5.755, 9.195, 18.832], [1.587, 3.947, 19.085], [2.829, 0.631, 14.996], [1.677, 2.044, 17.096], [7.358, 0.444, 21.424], [1.808, 5.91, 17.204], [8.469, 5.695, 21.138], [5.984, 7.438, 22.887], [8.412, 7.506, 17.607], [7.355, 3.945, 21.419], [3.122, 0.494, 16.907], [4.691, 2.192, 22.523], [9.701, 9.325, 17.231], [5.945, 2.198, 20.941], [7.699, 6.008, 13.827], [0.734, 7.444, 22.901], [5.945, 9.188, 20.934], [2.106, 3.941, 21.418], [2.107, 0.44, 21.42], [7.098, 7.356, 19.271], [8.333, 0.705, 15.817], [9.685, 9.717, 14.851], [5.389, 3.745, 13.798], [2.786, 5.699, 14.112], [8.289, 8.14, 10.955], [4.208, 2.284, 17.115], [4.312, 8.084, 11.928], [9.623, 5.368, 14.793], [4.48, 9.16, 16.456], [3.548, 0.458, 12.841], [5.845, 5.329, 15.142], [3.625, 7.19, 15.196], [7.127, 1.702, 13.806], [1.506, 2.359, 14.438], [7.607, 3.592, 12.239]]}, "structure_after_r2SCAN": {"cell_angstrom": [10.5, 10.5, 28.0], "elements": "Si O O O O O O Si O Si O O Si O Si Si O O O O O O O Si O Si Si Si O Si O O Si O Si O O O Si Si O O O O O O Si Si O O O O O O Si Si O O O O O Si Si O O O O Si O Si O Si Hf O O Hf O O Hf Hf Hf O O Hf O O Hf O O O O O O Hf Hf O O Hf O O O O O O O O Hf O O Hf O O Hf Hf O O Hf O O O O O O Hf O Hf O O O Hf O O O Hf Hf Hf Hf O O O O O Hf Hf O O Ca O Mg Ca O Mg Ca O Ca Ca O O Ca O", "tags": "1110101010101110100110010101011000111110100101100001110011010011010000012111122211122211212122121112111211122212212212112221211112122121212122221111111111111111", "positions_angstrom": [[6.49, 2.637, 12.867], [1.847, 1.84, 12.03], [0.52, 7.562, 11.44], [4.388, 4.452, 5.932], [1.986, 5.318, 10.856], [7.135, 4.186, 5.865], [9.78, 2.326, 11.155], [8.097, 5.47, 6.241], [8.727, 7.103, 15.15], [2.338, 1.19, 5.677], [6.143, 1.711, 9.613], [5.652, 2.505, 7.31], [5.573, 7.313, 9.495], [5.795, 8.503, 10.541], [8.887, 3.655, 11.079], [0.326, 8.301, 8.302], [2.69, 9.09, 11.609], [5.387, 7.601, 7.91], [7.51, 8.94, 6.843], [10.086, 1.122, 13.748], [0.794, 5.693, 13.27], [2.685, 3.723, 7.644], [7.8, 0.941, 7.434], [0.724, 1.53, 10.93], [9.202, 10.196, 5.288], [8.658, 1.55, 14.337], [0.176, 9.542, 5.619], [0.692, 5.931, 11.673], [9.549, 5.746, 5.54], [4.82, 2.468, 10.3], [6.976, 6.423, 9.78], [5.148, 8.707, 5.648], [6.307, 1.23, 8.081], [0.181, 9.492, 7.233], [4.707, 8.405, 14.86], [4.46, 4.054, 10.551], [9.54, 8.271, 9.238], [4.214, 6.572, 10.046], [7.375, 5.094, 8.932], [5.132, 10.328, 5.904], [6.889, 1.896, 16.968], [1.743, 5.409, 5.704], [5.978, 4.854, 8.146], [9.802, 5.033, 11.335], [0.517, 6.892, 7.511], [3.584, 1.946, 9.383], [3.63, 5.38, 11.013], [0.481, 6.482, 5.937], [0.49, 7.967, 5.152], [2.345, 2.781, 5.219], [3.814, 0.568, 5.359], [8.69, 3.086, 14.995], [1.641, 8.578, 9.237], [0.482, 10.371, 10.881], [2.765, 4.144, 6.074], [6.256, 7.944, 6.579], [7.98, 3.868, 9.767], [3.888, 5.96, 12.514], [8.501, 5.274, 7.816], [5.254, 2.031, 11.846], [6.557, 0.323, 5.242], [7.849, 10.387, 6.172], [7.563, 7.502, 14.03], [4.678, 9.112, 13.447], [1.267, 0.123, 5.047], [1.067, 2.203, 9.448], [5.297, 0.058, 7.53], [2.272, 2.344, 8.39], [1.971, 1.234, 7.26], [5.749, 4.013, 6.756], [7.004, 6.656, 5.961], [1.327, 8.931, 10.789], [9.879, 1.966, 22.114], [6.968, 0.248, 18.959], [9.359, 2.279, 17.627], [0.516, 5.595, 18.416], [9.845, 0.129, 18.738], [3.481, 3.715, 22.541], [2.039, 7.213, 21.019], [4.63, 5.463, 22.107], [3.017, 3.744, 16.952], [6.182, 7.689, 14.934], [4.542, 7.325, 18.458], [9.877, 5.465, 22.123], [5.879, 5.464, 20.522], [5.921, 0.213, 22.489], [0.572, 1.82, 18.459], [9.826, 7.265, 18.634], [8.73, 7.216, 22.55], [4.494, 0.132, 18.381], [8.733, 0.222, 22.549], [1.853, 0.218, 18.789], [8.73, 3.714, 22.545], [4.628, 8.961, 22.113], [0.517, 8.977, 18.373], [0.629, 8.958, 20.538], [7.05, 3.775, 18.824], [8.034, 3.617, 16.962], [6.925, 5.407, 16.698], [0.672, 3.717, 22.488], [8.205, 8.684, 13.164], [4.272, 5.431, 16.815], [1.918, 8.931, 16.868], [3.157, 8.962, 20.725], [1.847, 7.225, 18.87], [9.43, 5.133, 17.295], [3.068, 7.209, 17.088], [8.408, 1.966, 20.726], [0.673, 0.215, 22.488], [7.294, 7.215, 21.016], [2.78, 3.986, 14.998], [3.481, 7.213, 22.54], [9.88, 8.965, 22.125], [5.659, 5.436, 18.367], [8.408, 8.967, 20.738], [3.153, 5.464, 20.724], [8.315, 0.237, 17.407], [0.636, 1.964, 20.532], [4.455, 3.745, 18.636], [7.193, 8.963, 17.137], [0.627, 5.468, 20.536], [3.16, 1.962, 20.731], [5.922, 3.72, 22.488], [5.5, 1.96, 18.396], [3.482, 0.211, 22.544], [5.68, 9.021, 18.414], [1.542, 3.735, 18.742], [2.742, 0.42, 14.81], [1.603, 1.949, 16.737], [7.295, 0.216, 21.021], [1.71, 5.701, 16.818], [8.406, 5.466, 20.735], [5.921, 7.21, 22.484], [8.381, 7.212, 17.22], [7.292, 3.717, 21.016], [3.035, 0.308, 16.74], [4.628, 1.964, 22.12], [9.658, 8.985, 16.837], [5.882, 1.97, 20.537], [7.266, 6.152, 13.225], [0.671, 7.216, 22.497], [5.882, 8.96, 20.531], [2.043, 3.713, 21.015], [2.045, 0.212, 21.017], [7.064, 7.073, 18.852], [8.452, 0.384, 15.437], [9.914, 9.375, 14.562], [5.781, 3.408, 14.022], [2.549, 5.677, 14.078], [8.179, 8.32, 10.892], [4.153, 2.059, 16.806], [4.309, 8.026, 11.848], [9.091, 5.059, 13.869], [4.492, 9.108, 16.33], [3.56, 0.422, 12.742], [5.456, 5.374, 14.69], [3.562, 7.195, 14.974], [7.383, 1.364, 13.322], [1.463, 2.211, 14.32], [7.729, 3.593, 12.225]]}, "run_times": ["melt and quench of 2 cells with the learned potential PET-MAD, 64 runs (160 atoms): 1,933 to 5,438 s each on 4 vCPUs (AMD EPYC, Intel Xeon).", "r²SCAN relaxation, 127 runs (160 atoms): 93 to 488 s each on 16 vCPUs (AMD EPYC, Intel Xeon).", "HSE06 single point, 4 runs (160 atoms): 426 to 916 s each on 16 vCPUs (AMD EPYC, Intel Xeon)."]}